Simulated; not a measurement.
{"material": "amorphous Ti₀.₉Ba₀.₁O₁.₆₃N₀.₁₈ on 4H-SiC", "family": "amorphous insulators on GaN and silicon carbide", "design": {"channel": "4H-SiC", "host": "Ti", "guest": "Ba", "share": 0.1, "nitrogen": 0.1}, "what": "one periodic stack of amorphous Ti₀.₉Ba₀.₁O₁.₆₃N₀.₁₈ and 4H-SiC(0001), with two interfaces", "formula": "Ba4Ti32C120H24N8O68Si120", "method": "Quenched from the melt with the learned potential PET-MAD, and partly relaxed in r²SCAN with the channel's inner planes held. The barriers use this stack's line-up, HSE06 edges for the channel, and dielectric-dependent PBE0 edges for the vibrating glass. The channel is two mirrored halves, whose backs are capped with hydrogen and face each other across a gap.", "check_against_measurements": {"summary": "Barriers for holes were compared with 18 photoemission values from three groups, mostly of simple oxides on GaN. A change of insulator within one group's values was 0.63 eV off, against 1.03 eV for predicting no change, but among the metal oxides alone it was hardly better than predicting no change. Barriers for electrons failed the same check (1.6 eV off, no better than no change), and oxynitrides, the interface's own dipole and the other properties are unchecked.", "properties": {"barrier for holes": {"bar": "missed, with an error in a change of 0.63 eV, where 0.5 was allowed and predicting no change gives 1.03", "least_change_taken_as_resolved": "0.65 eV"}}, "failed": {"barrier for electrons": "an error in a change of 1.63 eV, against a bar of 0.50 and 1.60 for predicting no change"}}, "known_limit": "Against 12 measured cases on GaN and SiC, ten of this method's conduction edges were within about 0.8 eV, as often high as low. MgO's was about 3 eV too low, and that of an oxide of Al and Ti 1.5 eV too high. So a change in the barrier for electrons between insulators was no better than predicting none.", "caveats": ["By our own rule, a cell is partly crystallised if its cations' strongest Bragg peak is over half a perfect crystal's. Glassy ones have 0.15 to 0.4 of it, and some lie between.", "The hybrid's gaps of these glasses can miss those of real films by about 2 eV either way. Silica's is 9.9 eV against a measured 8.9 (Afanas'ev and Stesmans, 2000), and MgO's barriers on GaN are 2.3 eV for holes and 0.1 for electrons, against a measured 1.2 and 2.8 (Supardan and colleagues, 2019)."], "quench_ps": 13.8, "partly_crystallised": false, "strongest_bragg_peak_of_the_cations": 0.275, "barriers_ev": {"electrons": -0.756, "holes": 1.753}, "r2scan_gap_at_one_k_point_ev": 0.455, "largest_force_left_ev_angstrom": 3.385, "structure_from_learned_potential": {"lattice_angstrom": [[9.228, 5.328, 0.0], [-9.228, 5.328, 0.0], [0.0, 0.0, 45.672]], "sites_fractional": [["Si", 0.0001, 0.5044, 0.6009], ["Si", 0.1714, 0.8351, 0.6007], ["Si", 0.0013, 0.0042, 0.5994], ["Si", 0.1704, 0.3354, 0.5995], ["Si", 0.3311, 0.6652, 0.6003], ["Si", 0.3329, 0.1658, 0.5997], ["Si", 0.5012, 0.506, 0.6002], ["Si", 0.6707, 0.8361, 0.5998], ["Si", 0.5018, 0.0051, 0.6008], ["Si", 0.6705, 0.3349, 0.6007], ["Si", 0.8314, 0.6656, 0.6003], ["Si", 0.8317, 0.1659, 0.6006], ["C", 0.1669, 0.6677, 0.5861], ["C", 0.3352, 0.0011, 0.5859], ["C", 0.1681, 0.1683, 0.5855], ["C", 0.3345, 0.502, 0.5856], ["C", 0.5007, 0.8352, 0.5879], ["C", 0.5019, 0.3361, 0.5878], ["C", 0.6682, 0.6691, 0.5858], ["C", 0.8345, 0.0025, 0.5857], ["C", 0.6678, 0.1683, 0.5862], ["C", 0.8337, 0.5014, 0.5862], ["C", 0.0013, 0.8343, 0.5878], ["C", 0.0003, 0.335, 0.5879], ["Si", 0.1665, 0.6667, 0.5451], ["Si", 0.3337, 0.9999, 0.5449], ["Si", 0.1669, 0.1669, 0.5446], ["Si", 0.3335, 0.5004, 0.5447], ["Si", 0.4999, 0.8337, 0.5456], ["Si", 0.5004, 0.3339, 0.5455], ["Si", 0.6669, 0.667, 0.5448], ["Si", 0.8334, 0.0005, 0.5447], ["Si", 0.6667, 0.1669, 0.545], ["Si", 0.8333, 0.5002, 0.545], ["Si", 0.0002, 0.8333, 0.5455], ["Si", 0.9998, 0.3337, 0.5456], ["C", 0.1667, 0.5, 0.5312], ["C", 0.3333, 0.8333, 0.5312], ["C", 0.1667, 1.0, 0.5312], ["C", 0.3333, 0.3333, 0.5312], ["C", 0.5, 0.6667, 0.5312], ["C", 0.5, 0.1667, 0.5312], ["C", 0.6667, 0.5, 0.5312], ["C", 0.8333, 0.8333, 0.5312], ["C", 0.6667, 1.0, 0.5312], ["C", 0.8333, 0.3333, 0.5312], ["C", 0.0, 0.6667, 0.5312], ["C", 0.0, 0.1667, 0.5312], ["Si", 0.1667, 0.5, 0.4898], ["Si", 0.3333, 0.8333, 0.4898], ["Si", 0.1667, 1.0, 0.4898], ["Si", 0.3333, 0.3333, 0.4898], ["Si", 0.5, 0.6667, 0.4898], ["Si", 0.5, 0.1667, 0.4898], ["Si", 0.6667, 0.5, 0.4898], ["Si", 0.8333, 0.8333, 0.4898], ["Si", 0.6667, 1.0, 0.4898], ["Si", 0.8333, 0.3333, 0.4898], ["Si", 0.0, 0.6667, 0.4898], ["Si", 0.0, 0.1667, 0.4898], ["C", 0.1667, 0.6667, 0.476], ["C", 0.3333, 0.0, 0.476], ["C", 0.1667, 0.1667, 0.476], ["C", 0.3333, 0.5, 0.476], ["C", 0.5, 0.8333, 0.476], ["C", 0.5, 0.3333, 0.476], ["C", 0.6667, 0.6667, 0.476], ["C", 0.8333, 0.0, 0.476], ["C", 0.6667, 0.1667, 0.476], ["C", 0.8333, 0.5, 0.476], ["C", 0.0, 0.8333, 0.476], ["C", 0.0, 0.3333, 0.476], ["Si", 0.1667, 0.6667, 0.4346], ["Si", 0.3333, 0.0, 0.4346], ["Si", 0.1667, 0.1667, 0.4346], ["Si", 0.3333, 0.5, 0.4346], ["Si", 0.5, 0.8333, 0.4346], ["Si", 0.5, 0.3333, 0.4346], ["Si", 0.6667, 0.6667, 0.4346], ["Si", 0.8333, 0.0, 0.4346], ["Si", 0.6667, 0.1667, 0.4346], ["Si", 0.8333, 0.5, 0.4346], ["Si", 0.0, 0.8333, 0.4346], ["Si", 0.0, 0.3333, 0.4346], ["C", 1.0, 0.5, 0.421], ["C", 0.1667, 0.8333, 0.421], ["C", 0.0, 0.0, 0.421], ["C", 0.1667, 0.3333, 0.421], ["C", 0.3333, 0.6667, 0.421], ["C", 0.3333, 0.1667, 0.421], ["C", 0.5, 0.5, 0.421], ["C", 0.6667, 0.8333, 0.421], ["C", 0.5, 1.0, 0.421], ["C", 0.6667, 0.3333, 0.421], ["C", 0.8333, 0.6667, 0.421], ["C", 0.8333, 0.1667, 0.421], ["Si", 1.0, 0.5, 0.3795], ["Si", 0.1667, 0.8333, 0.3795], ["Si", 0.0, 0.0, 0.3795], ["Si", 0.1667, 0.3333, 0.3795], ["Si", 0.3333, 0.6667, 0.3795], ["Si", 0.3333, 0.1667, 0.3795], ["Si", 0.5, 0.5, 0.3795], ["Si", 0.6667, 0.8333, 0.3795], ["Si", 0.5, 1.0, 0.3795], ["Si", 0.6667, 0.3333, 0.3795], ["Si", 0.8333, 0.6667, 0.3795], ["Si", 0.8333, 0.1667, 0.3795], ["C", 0.1667, 0.6667, 0.3657], ["C", 0.3333, 0.0, 0.3657], ["C", 0.1667, 0.1667, 0.3657], ["C", 0.3333, 0.5, 0.3657], ["C", 0.5, 0.8333, 0.3657], ["C", 0.5, 0.3333, 0.3657], ["C", 0.6667, 0.6667, 0.3657], ["C", 0.8333, 0.0, 0.3657], ["C", 0.6667, 0.1667, 0.3657], ["C", 0.8333, 0.5, 0.3657], ["C", 0.0, 0.8333, 0.3657], ["C", 0.0, 0.3333, 0.3657], ["H", 0.1667, 0.6667, 0.3423], ["H", 0.3333, 0.0, 0.3423], ["H", 0.1667, 0.1667, 0.3423], ["H", 0.3333, 0.5, 0.3423], ["H", 0.5, 0.8333, 0.3423], ["H", 0.5, 0.3333, 0.3423], ["H", 0.6667, 0.6667, 0.3423], ["H", 0.8333, 0.0, 0.3423], ["H", 0.6667, 0.1667, 0.3423], ["H", 0.8333, 0.5, 0.3423], ["H", 0.0, 0.8333, 0.3423], ["H", 0.0, 0.3333, 0.3423], ["Si", 0.995, 0.5057, 0.9998], ["Si", 0.1532, 0.8275, 0.9989], ["Si", 0.0031, 0.0033, 0.9993], ["Si", 0.1621, 0.3364, 0.0013], ["Si", 0.3396, 0.6731, 0.9985], ["Si", 0.3347, 0.1744, 0.9981], ["Si", 0.4956, 0.5, 0.0009], ["Si", 0.6674, 0.8441, 0.9997], ["Si", 0.494, 0.9975, 0.9989], ["Si", 0.662, 0.3331, 0.0009], ["Si", 0.8311, 0.6714, 0.0006], ["Si", 0.8361, 0.1741, 0.9997], ["C", 0.1675, 0.6686, 0.0127], ["C", 0.3266, 0.0004, 0.0116], ["C", 0.1681, 0.1719, 0.0136], ["C", 0.3312, 0.5028, 0.0141], ["C", 0.4995, 0.837, 0.0146], ["C", 0.4985, 0.3358, 0.0148], ["C", 0.6624, 0.671, 0.0127], ["C", 0.8364, 0.0067, 0.0136], ["C", 0.6638, 0.1661, 0.013], ["C", 0.8285, 0.5014, 0.0144], ["C", 0.9964, 0.8354, 0.0151], ["C", 0.9981, 0.3399, 0.0146], ["Si", 0.1672, 0.6671, 0.0544], ["Si", 0.3315, 0.9998, 0.0539], ["Si", 0.1672, 0.1673, 0.0547], ["Si", 0.333, 0.5007, 0.0551], ["Si", 0.4997, 0.8339, 0.0551], ["Si", 0.4994, 0.3335, 0.0554], ["Si", 0.6665, 0.6676, 0.0547], ["Si", 0.834, 0.0013, 0.0547], ["Si", 0.6661, 0.166, 0.0547], ["Si", 0.8326, 0.5006, 0.0553], ["Si", 0.9993, 0.8335, 0.0554], ["Si", 0.9996, 0.3345, 0.0553], ["C", 0.1667, 0.5, 0.0688], ["C", 0.3333, 0.8333, 0.0688], ["C", 0.1667, 1.0, 0.0688], ["C", 0.3333, 0.3333, 0.0688], ["C", 0.5, 0.6667, 0.0688], ["C", 0.5, 0.1667, 0.0688], ["C", 0.6667, 0.5, 0.0688], ["C", 0.8333, 0.8333, 0.0688], ["C", 0.6667, 1.0, 0.0688], ["C", 0.8333, 0.3333, 0.0688], ["C", 0.0, 0.6667, 0.0688], ["C", 0.0, 0.1667, 0.0688], ["Si", 0.1667, 0.5, 0.1103], ["Si", 0.3333, 0.8333, 0.1103], ["Si", 0.1667, 1.0, 0.1103], ["Si", 0.3333, 0.3333, 0.1103], ["Si", 0.5, 0.6667, 0.1103], ["Si", 0.5, 0.1667, 0.1103], ["Si", 0.6667, 0.5, 0.1103], ["Si", 0.8333, 0.8333, 0.1103], ["Si", 0.6667, 1.0, 0.1103], ["Si", 0.8333, 0.3333, 0.1103], ["Si", 0.0, 0.6667, 0.1103], ["Si", 0.0, 0.1667, 0.1103], ["C", 0.1667, 0.6667, 0.1241], ["C", 0.3333, 0.0, 0.1241], ["C", 0.1667, 0.1667, 0.1241], ["C", 0.3333, 0.5, 0.1241], ["C", 0.5, 0.8333, 0.1241], ["C", 0.5, 0.3333, 0.1241], ["C", 0.6667, 0.6667, 0.1241], ["C", 0.8333, 0.0, 0.1241], ["C", 0.6667, 0.1667, 0.1241], ["C", 0.8333, 0.5, 0.1241], ["C", 0.0, 0.8333, 0.1241], ["C", 0.0, 0.3333, 0.1241], ["Si", 0.1667, 0.6667, 0.1654], ["Si", 0.3333, 0.0, 0.1654], ["Si", 0.1667, 0.1667, 0.1654], ["Si", 0.3333, 0.5, 0.1654], ["Si", 0.5, 0.8333, 0.1654], ["Si", 0.5, 0.3333, 0.1654], ["Si", 0.6667, 0.6667, 0.1654], ["Si", 0.8333, 0.0, 0.1654], ["Si", 0.6667, 0.1667, 0.1654], ["Si", 0.8333, 0.5, 0.1654], ["Si", 0.0, 0.8333, 0.1654], ["Si", 0.0, 0.3333, 0.1654], ["C", 1.0, 0.5, 0.1791], ["C", 0.1667, 0.8333, 0.1791], ["C", 0.0, 0.0, 0.1791], ["C", 0.1667, 0.3333, 0.1791], ["C", 0.3333, 0.6667, 0.1791], ["C", 0.3333, 0.1667, 0.1791], ["C", 0.5, 0.5, 0.1791], ["C", 0.6667, 0.8333, 0.1791], ["C", 0.5, 1.0, 0.1791], ["C", 0.6667, 0.3333, 0.1791], ["C", 0.8333, 0.6667, 0.1791], ["C", 0.8333, 0.1667, 0.1791], ["Si", 1.0, 0.5, 0.2205], ["Si", 0.1667, 0.8333, 0.2205], ["Si", 0.0, 0.0, 0.2205], ["Si", 0.1667, 0.3333, 0.2205], ["Si", 0.3333, 0.6667, 0.2205], ["Si", 0.3333, 0.1667, 0.2205], ["Si", 0.5, 0.5, 0.2205], ["Si", 0.6667, 0.8333, 0.2205], ["Si", 0.5, 1.0, 0.2205], ["Si", 0.6667, 0.3333, 0.2205], ["Si", 0.8333, 0.6667, 0.2205], ["Si", 0.8333, 0.1667, 0.2205], ["C", 0.1667, 0.6667, 0.2343], ["C", 0.3333, 0.0, 0.2343], ["C", 0.1667, 0.1667, 0.2343], ["C", 0.3333, 0.5, 0.2343], ["C", 0.5, 0.8333, 0.2343], ["C", 0.5, 0.3333, 0.2343], ["C", 0.6667, 0.6667, 0.2343], ["C", 0.8333, 0.0, 0.2343], ["C", 0.6667, 0.1667, 0.2343], ["C", 0.8333, 0.5, 0.2343], ["C", 0.0, 0.8333, 0.2343], ["C", 0.0, 0.3333, 0.2343], ["H", 0.1667, 0.6667, 0.2578], ["H", 0.3333, 0.0, 0.2578], ["H", 0.1667, 0.1667, 0.2578], ["H", 0.3333, 0.5, 0.2578], ["H", 0.5, 0.8333, 0.2578], ["H", 0.5, 0.3333, 0.2578], ["H", 0.6667, 0.6667, 0.2578], ["H", 0.8333, 0.0, 0.2578], ["H", 0.6667, 0.1667, 0.2578], ["H", 0.8333, 0.5, 0.2578], ["H", 0.0, 0.8333, 0.2578], ["H", 0.0, 0.3333, 0.2578], ["O", 0.8137, 0.1483, 0.6366], ["N", 0.7569, 0.0002, 0.8121], ["O", 0.8642, 0.7756, 0.8027], ["O", 0.3126, 0.6457, 0.6359], ["O", 0.647, 0.0468, 0.918], ["N", 0.0634, 0.1034, 0.8201], ["Ti", 0.1663, 0.6646, 0.6652], ["Ti", 0.5196, 0.8558, 0.9375], ["O", 0.7052, 0.5569, 0.686], ["O", 0.9213, 0.3005, 0.7953], ["O", 0.7944, 0.2239, 0.7389], ["N", 0.9674, 0.5121, 0.9625], ["Ti", 0.7731, 0.8368, 0.8285], ["O", 0.9504, 0.5942, 0.779], ["N", 0.3729, 0.68, 0.9614], ["N", 0.3257, 0.1507, 0.7834], ["O", 0.1455, 0.2797, 0.7758], ["Ti", 0.4085, 0.1592, 0.8629], ["O", 0.514, 0.3494, 0.7211], ["Ti", 0.9481, 0.142, 0.7916], ["O", 0.3171, 0.1471, 0.6352], ["O", 0.6187, 0.9102, 0.7489], ["O", 0.0909, 0.4722, 0.7505], ["Ba", 0.2419, 0.9805, 0.9257], ["O", 0.218, 0.1138, 0.8783], ["Ti", 0.5321, 0.8164, 0.7839], ["O", 0.4801, 0.9754, 0.9637], ["O", 0.7945, 0.8439, 0.6843], ["O", 0.6926, 0.841, 0.6355], ["O", 0.5047, 0.2393, 0.9079], ["Ti", 0.5371, 0.2633, 0.7879], ["O", 0.0191, 0.0031, 0.9648], ["O", 0.5062, 0.6241, 0.6862], ["O", 0.5092, 0.1317, 0.7511], ["O", 0.3782, 0.8318, 0.9104], ["O", 0.5859, 0.7108, 0.809], ["O", 0.8543, 0.3377, 0.9108], ["O", 0.6197, 0.1907, 0.8087], ["O", 0.2127, 0.0399, 0.683], ["Ti", 0.7815, 0.6046, 0.7787], ["Ti", 0.9056, 0.6531, 0.9451], ["Ti", 0.914, 0.4078, 0.7655], ["O", 0.4776, 0.4821, 0.965], ["O", 0.6444, 0.3255, 0.9653], ["Ti", 0.6655, 0.2041, 0.902], ["O", 0.4659, 0.9138, 0.8051], ["Ba", 0.2208, 0.1733, 0.7314], ["O", 0.7183, 0.3944, 0.7583], ["O", 0.6878, 0.6351, 0.747], ["O", 0.557, 0.8828, 0.8579], ["O", 0.2984, 0.8314, 0.6843], ["Ti", 0.8358, 0.5123, 0.6659], ["Ti", 0.2338, 0.4617, 0.8809], ["N", 0.8752, 0.9218, 0.868], ["Ti", 0.0573, 0.1011, 0.8604], ["Ti", 0.6229, 0.2556, 0.7264], ["O", 0.3, 0.3312, 0.6816], ["Ti", 0.2619, 0.2437, 0.8057], ["O", 0.6899, 0.3343, 0.6365], ["O", 0.1924, 0.8358, 0.6363], ["O", 0.6402, 0.4751, 0.8025], ["O", 0.0138, 0.1278, 0.6845], ["O", 0.1537, 0.4802, 0.9199], ["Ti", 0.7724, 0.0493, 0.7304], ["O", 0.7317, 0.0587, 0.6882], ["Ba", 0.8876, 0.0395, 0.9257], ["O", 0.2335, 0.6242, 0.8662], ["Ti", 0.6722, 0.6822, 0.6625], ["O", 0.1023, 0.7927, 0.9646], ["Ti", 0.5393, 0.37, 0.9402], ["O", 0.643, 0.7864, 0.9114], ["N", 0.4302, 0.2888, 0.8336], ["O", 0.3698, 0.4552, 0.7984], ["O", 0.9271, 0.7757, 0.9153], ["O", 0.7735, 0.3396, 0.6876], ["Ti", 0.6148, 0.0349, 0.8307], ["O", 0.357, 0.1981, 0.9628], ["O", 0.9151, 0.0571, 0.7538], ["O", 0.1891, 0.3356, 0.6352], ["O", 0.0031, 0.0244, 0.6351], ["O", 0.997, 0.5224, 0.6365], ["Ti", 0.6728, 0.1759, 0.6642], ["O", 0.6765, 0.6511, 0.8552], ["Ti", 0.3288, 0.4993, 0.6638], ["Ti", 0.1758, 0.168, 0.6609], ["O", 0.3735, 0.4835, 0.7366], ["O", 0.5135, 0.1263, 0.6875], ["O", 0.8603, 0.2038, 0.9646], ["O", 0.6712, 0.8696, 0.9648], ["O", 0.7097, 0.5338, 0.9302], ["Ti", 0.3373, 0.9932, 0.6653], ["O", 0.0778, 0.2746, 0.8744], ["O", 0.3477, 0.6795, 0.7756], ["O", 0.812, 0.6492, 0.6363], ["O", 0.3742, 0.4875, 0.8555], ["N", 0.3354, 0.9615, 0.8551], ["Ti", 0.8495, 0.0098, 0.6639], ["O", 0.9981, 0.6296, 0.6848], ["O", 0.2042, 0.5337, 0.6836], ["O", 0.3756, 0.4606, 0.9109], ["O", 0.622, 0.1706, 0.864], ["Ba", 0.1959, 0.8559, 0.8005], ["Ti", 0.5061, 0.5107, 0.8285], ["Ti", 0.3109, 0.4985, 0.9437], ["O", 0.506, 0.027, 0.6367], ["Ti", 0.2617, 0.4859, 0.7652], ["O", 0.5032, 0.5311, 0.6357], ["Ti", 0.7578, 0.7471, 0.8901], ["Ti", 0.9781, 0.3766, 0.9409], ["O", 0.1534, 0.3479, 0.9654], ["Ti", 0.3724, 0.8193, 0.8701], ["Ti", 0.5544, 0.5325, 0.7193]]}, "structure_after_r2scan": {"lattice_angstrom": [[9.228, 5.328, 0.0], [-9.228, 5.328, 0.0], [0.0, 0.0, 45.672]], "sites_fractional": [["Si", 0.0007, 0.5031, 0.6006], ["Si", 0.1723, 0.8335, 0.6004], ["Si", 0.0016, 0.003, 0.5991], ["Si", 0.1713, 0.3335, 0.5997], ["Si", 0.3311, 0.6628, 0.6003], ["Si", 0.3324, 0.1637, 0.5997], ["Si", 0.5013, 0.5043, 0.6], ["Si", 0.6711, 0.8342, 0.5995], ["Si", 0.5019, 0.0038, 0.6004], ["Si", 0.6713, 0.3332, 0.6005], ["Si", 0.8315, 0.6637, 0.6001], ["Si", 0.8318, 0.1638, 0.6002], ["C", 0.1674, 0.6663, 0.5861], ["C", 0.3353, 0.9999, 0.5858], ["C", 0.1684, 0.1669, 0.5855], ["C", 0.3345, 0.5001, 0.5856], ["C", 0.5008, 0.8336, 0.5881], ["C", 0.502, 0.3343, 0.5881], ["C", 0.6683, 0.6673, 0.5857], ["C", 0.8347, 0.0008, 0.5856], ["C", 0.6682, 0.1669, 0.586], ["C", 0.8342, 0.5, 0.5861], ["C", 0.0017, 0.8331, 0.588], ["C", 0.0011, 0.3336, 0.5881], ["Si", 0.1667, 0.6664, 0.545], ["Si", 0.3336, 0.9997, 0.5448], ["Si", 0.167, 0.1667, 0.5446], ["Si", 0.3334, 0.5, 0.5447], ["Si", 0.4999, 0.8333, 0.5456], ["Si", 0.5005, 0.3336, 0.5456], ["Si", 0.6669, 0.6666, 0.5447], ["Si", 0.8334, 0.0002, 0.5446], ["Si", 0.6668, 0.1666, 0.5449], ["Si", 0.8334, 0.4999, 0.5449], ["Si", 0.0003, 0.833, 0.5455], ["Si", 0.0001, 0.3334, 0.5456], ["C", 0.1667, 0.5, 0.5312], ["C", 0.3333, 0.8333, 0.5312], ["C", 0.1667, 1.0, 0.5312], ["C", 0.3333, 0.3333, 0.5312], ["C", 0.5, 0.6667, 0.5312], ["C", 0.5, 0.1667, 0.5312], ["C", 0.6667, 0.5, 0.5312], ["C", 0.8333, 0.8333, 0.5312], ["C", 0.6667, 1.0, 0.5312], ["C", 0.8333, 0.3333, 0.5312], ["C", 0.0, 0.6667, 0.5312], ["C", 0.0, 0.1667, 0.5312], ["Si", 0.1667, 0.5, 0.4898], ["Si", 0.3333, 0.8333, 0.4898], ["Si", 0.1667, 1.0, 0.4898], ["Si", 0.3333, 0.3333, 0.4898], ["Si", 0.5, 0.6667, 0.4898], ["Si", 0.5, 0.1667, 0.4898], ["Si", 0.6667, 0.5, 0.4898], ["Si", 0.8333, 0.8333, 0.4898], ["Si", 0.6667, 1.0, 0.4898], ["Si", 0.8333, 0.3333, 0.4898], ["Si", 0.0, 0.6667, 0.4898], ["Si", 0.0, 0.1667, 0.4898], ["C", 0.1667, 0.6667, 0.476], ["C", 0.3333, 0.0, 0.476], ["C", 0.1667, 0.1667, 0.476], ["C", 0.3333, 0.5, 0.476], ["C", 0.5, 0.8333, 0.476], ["C", 0.5, 0.3333, 0.476], ["C", 0.6667, 0.6667, 0.476], ["C", 0.8333, 0.0, 0.476], ["C", 0.6667, 0.1667, 0.476], ["C", 0.8333, 0.5, 0.476], ["C", 0.0, 0.8333, 0.476], ["C", 0.0, 0.3333, 0.476], ["Si", 0.1667, 0.6667, 0.4346], ["Si", 0.3333, 0.0, 0.4346], ["Si", 0.1667, 0.1667, 0.4346], ["Si", 0.3333, 0.5, 0.4346], ["Si", 0.5, 0.8333, 0.4346], ["Si", 0.5, 0.3333, 0.4346], ["Si", 0.6667, 0.6667, 0.4346], ["Si", 0.8333, 0.0, 0.4346], ["Si", 0.6667, 0.1667, 0.4346], ["Si", 0.8333, 0.5, 0.4346], ["Si", 0.0, 0.8333, 0.4346], ["Si", 0.0, 0.3333, 0.4346], ["C", 1.0, 0.5, 0.421], ["C", 0.1667, 0.8333, 0.421], ["C", 0.0, 0.0, 0.421], ["C", 0.1667, 0.3333, 0.421], ["C", 0.3333, 0.6667, 0.421], ["C", 0.3333, 0.1667, 0.421], ["C", 0.5, 0.5, 0.421], ["C", 0.6667, 0.8333, 0.421], ["C", 0.5, 1.0, 0.421], ["C", 0.6667, 0.3333, 0.421], ["C", 0.8333, 0.6667, 0.421], ["C", 0.8333, 0.1667, 0.421], ["Si", 1.0, 0.5, 0.3795], ["Si", 0.1667, 0.8333, 0.3795], ["Si", 0.0, 0.0, 0.3795], ["Si", 0.1667, 0.3333, 0.3795], ["Si", 0.3333, 0.6667, 0.3795], ["Si", 0.3333, 0.1667, 0.3795], ["Si", 0.5, 0.5, 0.3795], ["Si", 0.6667, 0.8333, 0.3795], ["Si", 0.5, 1.0, 0.3795], ["Si", 0.6667, 0.3333, 0.3795], ["Si", 0.8333, 0.6667, 0.3795], ["Si", 0.8333, 0.1667, 0.3795], ["C", 0.1667, 0.6667, 0.3657], ["C", 0.3333, 0.0, 0.3657], ["C", 0.1667, 0.1667, 0.3657], ["C", 0.3333, 0.5, 0.3657], ["C", 0.5, 0.8333, 0.3657], ["C", 0.5, 0.3333, 0.3657], ["C", 0.6667, 0.6667, 0.3657], ["C", 0.8333, 0.0, 0.3657], ["C", 0.6667, 0.1667, 0.3657], ["C", 0.8333, 0.5, 0.3657], ["C", 0.0, 0.8333, 0.3657], ["C", 0.0, 0.3333, 0.3657], ["H", 0.1667, 0.6667, 0.3423], ["H", 0.3333, 0.0, 0.3423], ["H", 0.1667, 0.1667, 0.3423], ["H", 0.3333, 0.5, 0.3423], ["H", 0.5, 0.8333, 0.3423], ["H", 0.5, 0.3333, 0.3423], ["H", 0.6667, 0.6667, 0.3423], ["H", 0.8333, 0.0, 0.3423], ["H", 0.6667, 0.1667, 0.3423], ["H", 0.8333, 0.5, 0.3423], ["H", 0.0, 0.8333, 0.3423], ["H", 0.0, 0.3333, 0.3423], ["Si", 0.9972, 0.5024, 0.9998], ["Si", 0.1539, 0.8262, 0.0001], ["Si", 0.0045, 0.0025, 0.999], ["Si", 0.1638, 0.335, 0.002], ["Si", 0.3375, 0.67, 0.9994], ["Si", 0.3367, 0.1759, 0.9982], ["Si", 0.4986, 0.5005, 0.0011], ["Si", 0.667, 0.842, 0.9997], ["Si", 0.493, 0.998, 0.0002], ["Si", 0.6638, 0.3358, 0.0003], ["Si", 0.8335, 0.6718, 0.0001], ["Si", 0.8374, 0.1717, 0.9992], ["C", 0.1674, 0.6668, 0.0131], ["C", 0.3265, 0.0004, 0.0118], ["C", 0.1687, 0.1707, 0.0134], ["C", 0.3327, 0.5017, 0.0142], ["C", 0.4994, 0.8366, 0.0145], ["C", 0.5005, 0.3362, 0.0147], ["C", 0.664, 0.6712, 0.0127], ["C", 0.8364, 0.0045, 0.013], ["C", 0.6649, 0.1669, 0.0119], ["C", 0.8311, 0.5008, 0.014], ["C", 0.9978, 0.8362, 0.0153], ["C", 0.9986, 0.3371, 0.0144], ["Si", 0.1671, 0.6664, 0.0547], ["Si", 0.3312, 0.9999, 0.0543], ["Si", 0.1672, 0.1669, 0.0548], ["Si", 0.3333, 0.5004, 0.0553], ["Si", 0.4997, 0.8336, 0.0553], ["Si", 0.4997, 0.3335, 0.0554], ["Si", 0.6669, 0.6678, 0.0548], ["Si", 0.834, 0.0009, 0.0545], ["Si", 0.6664, 0.1665, 0.0545], ["Si", 0.833, 0.5005, 0.0553], ["Si", 0.9992, 0.8337, 0.0556], ["Si", 0.9996, 0.3341, 0.0554], ["C", 0.1667, 0.5, 0.0688], ["C", 0.3333, 0.8333, 0.0688], ["C", 0.1667, 1.0, 0.0688], ["C", 0.3333, 0.3333, 0.0688], ["C", 0.5, 0.6667, 0.0688], ["C", 0.5, 0.1667, 0.0688], ["C", 0.6667, 0.5, 0.0688], ["C", 0.8333, 0.8333, 0.0688], ["C", 0.6667, 1.0, 0.0688], ["C", 0.8333, 0.3333, 0.0688], ["C", 0.0, 0.6667, 0.0688], ["C", 0.0, 0.1667, 0.0688], ["Si", 0.1667, 0.5, 0.1103], ["Si", 0.3333, 0.8333, 0.1103], ["Si", 0.1667, 1.0, 0.1103], ["Si", 0.3333, 0.3333, 0.1103], ["Si", 0.5, 0.6667, 0.1103], ["Si", 0.5, 0.1667, 0.1103], ["Si", 0.6667, 0.5, 0.1103], ["Si", 0.8333, 0.8333, 0.1103], ["Si", 0.6667, 1.0, 0.1103], ["Si", 0.8333, 0.3333, 0.1103], ["Si", 0.0, 0.6667, 0.1103], ["Si", 0.0, 0.1667, 0.1103], ["C", 0.1667, 0.6667, 0.1241], ["C", 0.3333, 0.0, 0.1241], ["C", 0.1667, 0.1667, 0.1241], ["C", 0.3333, 0.5, 0.1241], ["C", 0.5, 0.8333, 0.1241], ["C", 0.5, 0.3333, 0.1241], ["C", 0.6667, 0.6667, 0.1241], ["C", 0.8333, 0.0, 0.1241], ["C", 0.6667, 0.1667, 0.1241], ["C", 0.8333, 0.5, 0.1241], ["C", 0.0, 0.8333, 0.1241], ["C", 0.0, 0.3333, 0.1241], ["Si", 0.1667, 0.6667, 0.1654], ["Si", 0.3333, 0.0, 0.1654], ["Si", 0.1667, 0.1667, 0.1654], ["Si", 0.3333, 0.5, 0.1654], ["Si", 0.5, 0.8333, 0.1654], ["Si", 0.5, 0.3333, 0.1654], ["Si", 0.6667, 0.6667, 0.1654], ["Si", 0.8333, 0.0, 0.1654], ["Si", 0.6667, 0.1667, 0.1654], ["Si", 0.8333, 0.5, 0.1654], ["Si", 0.0, 0.8333, 0.1654], ["Si", 0.0, 0.3333, 0.1654], ["C", 1.0, 0.5, 0.1791], ["C", 0.1667, 0.8333, 0.1791], ["C", 0.0, 0.0, 0.1791], ["C", 0.1667, 0.3333, 0.1791], ["C", 0.3333, 0.6667, 0.1791], ["C", 0.3333, 0.1667, 0.1791], ["C", 0.5, 0.5, 0.1791], ["C", 0.6667, 0.8333, 0.1791], ["C", 0.5, 1.0, 0.1791], ["C", 0.6667, 0.3333, 0.1791], ["C", 0.8333, 0.6667, 0.1791], ["C", 0.8333, 0.1667, 0.1791], ["Si", 1.0, 0.5, 0.2205], ["Si", 0.1667, 0.8333, 0.2205], ["Si", 0.0, 0.0, 0.2205], ["Si", 0.1667, 0.3333, 0.2205], ["Si", 0.3333, 0.6667, 0.2205], ["Si", 0.3333, 0.1667, 0.2205], ["Si", 0.5, 0.5, 0.2205], ["Si", 0.6667, 0.8333, 0.2205], ["Si", 0.5, 1.0, 0.2205], ["Si", 0.6667, 0.3333, 0.2205], ["Si", 0.8333, 0.6667, 0.2205], ["Si", 0.8333, 0.1667, 0.2205], ["C", 0.1667, 0.6667, 0.2343], ["C", 0.3333, 0.0, 0.2343], ["C", 0.1667, 0.1667, 0.2343], ["C", 0.3333, 0.5, 0.2343], ["C", 0.5, 0.8333, 0.2343], ["C", 0.5, 0.3333, 0.2343], ["C", 0.6667, 0.6667, 0.2343], ["C", 0.8333, 0.0, 0.2343], ["C", 0.6667, 0.1667, 0.2343], ["C", 0.8333, 0.5, 0.2343], ["C", 0.0, 0.8333, 0.2343], ["C", 0.0, 0.3333, 0.2343], ["H", 0.1667, 0.6667, 0.2578], ["H", 0.3333, 0.0, 0.2578], ["H", 0.1667, 0.1667, 0.2578], ["H", 0.3333, 0.5, 0.2578], ["H", 0.5, 0.8333, 0.2578], ["H", 0.5, 0.3333, 0.2578], ["H", 0.6667, 0.6667, 0.2578], ["H", 0.8333, 0.0, 0.2578], ["H", 0.6667, 0.1667, 0.2578], ["H", 0.8333, 0.5, 0.2578], ["H", 0.0, 0.8333, 0.2578], ["H", 0.0, 0.3333, 0.2578], ["O", 0.8123, 0.1436, 0.6363], ["N", 0.7773, 0.9928, 0.8132], ["O", 0.8678, 0.7572, 0.8042], ["O", 0.3122, 0.6402, 0.636], ["O", 0.645, 0.0327, 0.9183], ["N", 0.0761, 0.1058, 0.8205], ["Ti", 0.1704, 0.6604, 0.665], ["Ti", 0.5074, 0.8567, 0.9417], ["O", 0.7118, 0.5568, 0.6859], ["O", 0.9431, 0.2924, 0.7947], ["O", 0.797, 0.21, 0.739], ["N", 0.979, 0.502, 0.9615], ["Ti", 0.7834, 0.8245, 0.832], ["O", 0.9594, 0.5788, 0.7789], ["N", 0.3647, 0.6728, 0.9617], ["N", 0.3451, 0.1426, 0.7893], ["O", 0.166, 0.2608, 0.7728], ["Ti", 0.4133, 0.1113, 0.8588], ["O", 0.5335, 0.3477, 0.72], ["Ti", 0.9528, 0.1249, 0.7916], ["O", 0.3148, 0.1424, 0.6352], ["O", 0.6307, 0.8949, 0.7459], ["O", 0.0963, 0.4523, 0.7489], ["Ba", 0.2428, 0.982, 0.9287], ["O", 0.234, 0.0731, 0.8749], ["Ti", 0.539, 0.7969, 0.7802], ["O", 0.4697, 0.9746, 0.9642], ["O", 0.792, 0.8409, 0.6845], ["O", 0.6942, 0.8377, 0.6353], ["O", 0.5147, 0.2286, 0.9089], ["Ti", 0.5608, 0.254, 0.7889], ["O", 0.0208, 0.0003, 0.9642], ["O", 0.5093, 0.6145, 0.6869], ["O", 0.5049, 0.1263, 0.7514], ["O", 0.3841, 0.8185, 0.9092], ["O", 0.5892, 0.6999, 0.8086], ["O", 0.8626, 0.3189, 0.9097], ["O", 0.6525, 0.1848, 0.8079], ["O", 0.2111, 0.0315, 0.6827], ["Ti", 0.7938, 0.5951, 0.7798], ["Ti", 0.9207, 0.6439, 0.9465], ["Ti", 0.9224, 0.3911, 0.7651], ["O", 0.4868, 0.4884, 0.9649], ["O", 0.6541, 0.3461, 0.9644], ["Ti", 0.6704, 0.1938, 0.9026], ["O", 0.4908, 0.908, 0.8003], ["Ba", 0.2559, 0.1624, 0.7312], ["O", 0.726, 0.3822, 0.7592], ["O", 0.704, 0.6277, 0.7479], ["O", 0.5809, 0.8649, 0.8566], ["O", 0.3029, 0.8273, 0.684], ["Ti", 0.8407, 0.5093, 0.6653], ["Ti", 0.2603, 0.4247, 0.8826], ["N", 0.8951, 0.8943, 0.867], ["Ti", 0.0717, 0.0724, 0.8608], ["Ti", 0.6313, 0.2452, 0.7264], ["O", 0.3011, 0.3235, 0.6824], ["Ti", 0.2637, 0.2478, 0.8068], ["O", 0.6934, 0.3317, 0.6364], ["O", 0.1958, 0.8328, 0.6361], ["O", 0.643, 0.4636, 0.8039], ["O", 0.0115, 0.1209, 0.6851], ["O", 0.1696, 0.4629, 0.9178], ["Ti", 0.7865, 0.0396, 0.7289], ["O", 0.7338, 0.0574, 0.6878], ["Ba", 0.8788, 0.0175, 0.9242], ["O", 0.2805, 0.5947, 0.8651], ["Ti", 0.6736, 0.6798, 0.662], ["O", 0.1016, 0.7846, 0.9655], ["Ti", 0.5404, 0.3733, 0.9379], ["O", 0.6634, 0.7601, 0.9103], ["N", 0.4249, 0.2291, 0.8255], ["O", 0.3675, 0.4549, 0.7998], ["O", 0.9495, 0.7636, 0.9156], ["O", 0.7758, 0.336, 0.6876], ["Ti", 0.6262, 0.0177, 0.8298], ["O", 0.3615, 0.2018, 0.9627], ["O", 0.9242, 0.0448, 0.7534], ["O", 0.1925, 0.3315, 0.6355], ["O", 0.003, 0.0237, 0.635], ["O", 0.9982, 0.5211, 0.6364], ["Ti", 0.6737, 0.1726, 0.6636], ["O", 0.6775, 0.6335, 0.855], ["Ti", 0.3308, 0.4918, 0.664], ["Ti", 0.1743, 0.162, 0.6613], ["O", 0.3891, 0.4726, 0.7371], ["O", 0.5145, 0.1206, 0.6878], ["O", 0.8656, 0.1963, 0.9637], ["O", 0.6635, 0.863, 0.9641], ["O", 0.7127, 0.5323, 0.9231], ["Ti", 0.3383, 0.9875, 0.6645], ["O", 0.0965, 0.2381, 0.8795], ["O", 0.3524, 0.6703, 0.7722], ["O", 0.8112, 0.6448, 0.6362], ["O", 0.3823, 0.4171, 0.8544], ["N", 0.3545, 0.9242, 0.8494], ["Ti", 0.8496, 0.0068, 0.6634], ["O", 0.0019, 0.6272, 0.6845], ["O", 0.2062, 0.5284, 0.6834], ["O", 0.3919, 0.4352, 0.9128], ["O", 0.6202, 0.1474, 0.864], ["Ba", 0.2149, 0.8255, 0.7965], ["Ti", 0.5265, 0.5193, 0.8273], ["Ti", 0.318, 0.4934, 0.9448], ["O", 0.5064, 0.0265, 0.6364], ["Ti", 0.2691, 0.4705, 0.7638], ["O", 0.5038, 0.5301, 0.6357], ["Ti", 0.7632, 0.6979, 0.8938], ["Ti", 0.9902, 0.365, 0.9406], ["O", 0.1592, 0.3481, 0.9656], ["Ti", 0.3946, 0.7911, 0.8702], ["Ti", 0.5734, 0.5309, 0.7187]]}, "definitions": "The barrier for holes is the channel's valence edge less the insulator's, and that for electrons is the insulator's conduction edge less the channel's. By our own rule, the glass's valence edge passes over one filled level for every 20 anions, which in oxides usually puts it 0.2 to 0.7 eV under the highest, and with nitrogen can put it further. Its conduction edge passes over up to as many empty levels that are spread over fewer than ten atoms.", "run_times": ["r²SCAN and HSE06 on the channel's crystal (8 atoms): 8 s on 16 vCPUs (Intel Xeon).", "melt, quench and vibrations of the glass with PET-MAD, 6 runs (104 atoms): 1,143 to 1,700 s each on 4 vCPUs (Intel Xeon).", "r²SCAN relaxation of the glass in the DFT code, 6 runs (104 atoms): 230 to 716 s each on 16 vCPUs (AMD EPYC, Intel Xeon).", "levels of the glass in the DFT code, once with HSE06 and twice with dielectric-dependent PBE0, 6 runs (104 atoms): 308 to 1,973 s each on 16 vCPUs (AMD EPYC, Intel Xeon).", "melt and quench of the insulator on the channel with PET-MAD, 10 runs (280 atoms): 973 to 1,430 s each on 16 vCPUs (AMD EPYC, Intel Xeon).", "r²SCAN relaxation of the stack in the DFT code, 10 runs (376 atoms): 237 to 542 s each on 16 vCPUs (AMD EPYC, Intel Xeon)."]}